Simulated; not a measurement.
{"formula": "BaCa3Au4", "space_group": "P4/mmm", "property": "orbital make-up of the electronic states", "method": {"name": "r²SCAN, with Löwdin's projections of the states", "program": "our DFT code", "known_error": "In our tests on 61 crystals, our DFT code and VASP agreed within 0.05 eV on a centre and 1 point on a share nine times in ten, but another choice of orbitals often changes a share by 10 to 60% of itself, and typically moves a centre by 0.1 eV, or by 0.3 for an early metal's d and 0.7 for a metal's p."}, "notes": ["Our DFT code projects the states on free atoms' orbitals, made orthogonal by Löwdin's method, and our own script averages over energy, so counts and shares are approximate.", "A shell's centre is the mean energy of the middle 80% of its filled states, over all its element's atoms, and its marks are the means around their 10% and 90% points. Its count includes its share of the bonds, so a formally empty shell has one too.", "Energies are from the Fermi level, and states are counted down to −12 eV, or −17 for Ba 5p. A shell may have gaps between its marks, so its centre is a mean and needn't be a level. Weight in a distant band can pull a mark far out, and the centre too.", "Densities of states are of both spins, and are converged to about 5%, except beside narrow peaks and in dips. Those at the Fermi level are averaged over about 0.1 eV, so beside a steep edge they take in its tail.", "The empty d shells of Ba and Ca are projected on for the shares, and not for the counts.", "The d shells of Ba and Ca are wide enough to take in part of the neighbours' states, so their weight at the Fermi level can be too high.", "These states are calculated without spin–orbit coupling, which would split Au 5d and Ba 5p."], "caution": "Some of these results are doubtful; see the notes after them.", "structure": {"cell": {"a": 5.291, "c": 7.336}, "sites": [["Ba", "1a", 0, 0, 0], ["Ca", "1b", 0, 0, 0.5], ["Ca", "1c", 0.5, 0.5, 0], ["Ca", "1d", 0.5, 0.5, 0.5], ["Au", "4i", 0, 0.5, 0.2778]], "relaxed_in": "r²SCAN", "starting_structure": "a calculated one from the Alexandria database"}, "values": {"filled_shells": {"Ba 5p": {"electrons_per_atom": 6.0, "centre_eV": -13.95, "lower_mark_eV": -14.0, "upper_mark_eV": -13.5}, "Au 5d": {"electrons_per_atom": 9.8, "centre_eV": -4.69, "lower_mark_eV": -5.2, "upper_mark_eV": -4.0}}, "states_at_the_fermi_level_per_eV_per_atom": 0.65, "mean_states_per_eV_per_atom_in_ranges_from_the_fermi_level": {"−1.5 to 0 eV": 0.31, "−0.3 to 0 eV": 0.56, "0 to 0.3 eV": 0.72, "0 to 1.5 eV": 0.61}, "shares_at_the_fermi_level_percent": {"Ca 3d": 34, "Ba 5d": 21, "Au 5d": 4, "the rest": 41}, "states_at_the_fermi_level_per_eV_per_atom_of_its_element": {"Ba 5d": 1.1, "Ca 3d": 0.59, "Au 5d": 0.052}}, "ground_state": {"method": "r²SCAN", "program": "our DFT code", "energy_above_hull_meV_per_atom": 72, "magnetic_order": "none"}, "notes_on_the_results": {"notes": ["Within 1.5 eV of the Fermi level the density of states, per eV and atom and averaged over about 0.1 eV, is highest (0.72) at +0.25 eV. Within 1.5 eV of the Fermi level it is lowest (0.100) at the lower end of that range.", "The rest of the states lies in shells that aren't named, such as most elements' outer s, or in no orbital, as between the atoms. At the Fermi level it is so large that the named shells are a poor description. Most metals' empty p shells aren't projected on, so their neighbours' counts and shares take in part of that weight."]}, "run_times": {"this_property": ["Our DFT code, r²SCAN single point with density of states, 2 runs (8 atoms, 245 k-points, 1,521-point k-mesh for the density of states): 22 s each on 16 vCPUs (Intel Xeon).", "Of these, the runs added for the analysis of the shells (methods run: r²SCAN) used 5.9 vCPU-minutes.", "Of these, the runs added for the analysis of the Fermi level (methods run: r²SCAN) used 5.9 vCPU-minutes.", "A calculation may also rest on runs that weren't added for it."]}}